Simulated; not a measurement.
{"material": "amorphous SiO₂/largely crystalline HfO₂ with an oxide layer of 75% Ba and 25% Ga", "family": "dipole layers between amorphous silica and largely crystalline hafnia", "design": {"dopant": "Ba", "codopant": "Ga", "share": 25}, "added_cations_1e14_per_cm2": {"Ba": 5.44, "Ga": 1.81}, "method": "Learned potentials made this structure. NEP89 quenched the two films, and PET-MAD relaxed them, and then, with every mass set to 25 u, melted the middle of the stack at 5000 K, held it at 3200 K for 4.5 ps, cooled it to 1400 K in 9 ps and then to 100 K, and relaxed it. r²SCAN at 500 eV (PAW, Γ point, dipole correction) then relaxed it for up to 12 steps, towards 0.12 eV/Å. Atoms tagged 0 stayed where the potentials put them, and those tagged 2 moved as one body. The undoped stacks' and crystalline oxides' values were calculated beforehand in the DFT code, with the same PAW files. A threshold shift is the vacuum step of a blank, which is the same stack with a layer of HfO₂, less this stack's.", "check_against_measurements": "This method missed its check: for six elements, differences between mean shifts were 0.32 V off, where 0.25 was allowed and predicting no change gives 0.44. That supports a large change's direction, and not its size. The other quantities are unchecked. No measured shift was compared for Ba. No measured shift was compared for Ga.", "limits": "There is no silicon channel, gate metal or fixed charge, and the layer was put at the interface by hand. The potentials have no explicit long-range electrostatics. PET-MAD's energies favour large dipoles more than r²SCAN's do, so it probably exaggerates differences between layers. The slab's free faces can set its gap. The melt's height is fixed by an assumed volume for each oxide, which the added thickness mostly repeats.", "note": "This is one small glass. Its step scatters from glass to glass by 0.6 to 1.2 V, depending on the layer, so only the mean of many is a prediction. A state's shares are as the DFT code divides it among the atoms, and another division would give other shares.", "zero_of_the_shifts": "The blank only adds HfO₂ to HfO₂, which should shift nothing, yet its vacuum step lies 0.26 ± 0.05 V from that of the stack with no layer, for an unknown cause. So the zero of these shifts is unsure by about that much, and those from the blank were mostly more negative than the measured ones.", "threshold_shift_of_all_cells_V": {"mean": -0.986, "standard_error": 0.088, "cells": 128, "mean_from_the_stack_with_no_layer": -0.721}, "r2SCAN": {"vacuum_step_hafnia_less_silica_eV": 0.435, "slab_gap_eV": 2.961, "highest_filled_state_shares": {"Si": 0.0, "O": 0.94, "Hf": 0.05, "Ba": 0.01, "Ga": 0.0}, "lowest_empty_state_shares": {"Si": 0.41, "O": 0.57, "Hf": 0.0, "Ba": 0.02, "Ga": 0.0}, "threshold_shift_V": -1.839, "largest_force_left_eV_per_angstrom": 0.104, "dopants": {"Ba": {"effective_coordination_number": 5.56, "oxygen_bond_angstrom": 2.688, "share_of_its_oxygens_on_Si": 0.48, "share_of_its_oxygens_on_Hf": 0.59}, "Ga": {"effective_coordination_number": 4.03, "oxygen_bond_angstrom": 1.851, "share_of_its_oxygens_on_Si": 0.62, "share_of_its_oxygens_on_Hf": 0.38}}, "Si_O_Si_bridges": 41, "oxygens_on_one_Si": 13, "O_O_bonds": 0}, "structure_from_the_learned_potentials": {"cell_angstrom": [10.5, 10.5, 29.0], "elements": "Si O Si O O Si Si O Si O O O O Si O Si O O O O Si O Si O O Si Si Si O O O O Si O O Si O O O Si O O O Si O Si O O O O O O O Si Si O O O O O O O Si Si Si O Si O O Si O O O Hf O O O Hf Hf O Hf O O O O O O O O O O Hf O O O Hf O O O Hf O O O O O Hf O O O Hf O Hf O Hf Hf O Hf O O O O O Hf Hf O Hf Hf O O O Hf O Hf Hf O O Hf O O O Hf O Hf Hf Ba Ga O Ga Ba Ba O O O Ba O Ba O Ba O O O", "tags": "00001100011011111111101000011110101011010100110101001100111000000000110012211121221212212221111111212211222122122122121112221111221221122122211111111111111111111", "positions_angstrom": [[4.75, 7.036, 8.472], [2.42, 5.132, 5.726], [0.911, 1.338, 5.991], [9.968, 1.146, 5.222], [7.471, 0.887, 12.33], [7.91, 6.231, 8.977], [4.015, 5.354, 6.104], [6.361, 6.863, 8.682], [9.177, 10.267, 5.655], [9.187, 7.256, 9.134], [5.043, 1.104, 11.613], [8.077, 5.046, 7.825], [0.579, 2.757, 11.708], [3.889, 0.78, 10.542], [7.656, 5.547, 10.484], [1.798, 8.35, 13.418], [2.354, 4.363, 10.452], [7.94, 10.304, 15.178], [4.393, 0.823, 9.024], [1.61, 8.801, 9.686], [1.388, 4.641, 9.196], [4.184, 5.686, 7.713], [2.915, 8.348, 10.668], [8.884, 2.545, 7.937], [4.571, 6.675, 5.316], [6.017, 2.934, 6.079], [1.333, 4.062, 6.32], [6.54, 1.664, 11.286], [0.732, 9.547, 13.181], [6.633, 4.148, 15.51], [3.494, 9.79, 11.007], [9.097, 10.41, 7.295], [10.01, 2.745, 10.512], [2.568, 8.235, 5.335], [2.719, 1.81, 10.884], [8.727, 3.839, 6.964], [9.198, 4.938, 15.205], [6.873, 1.204, 9.726], [7.56, 3.459, 5.874], [7.138, 8.86, 15.169], [10.188, 4.301, 6.326], [6.241, 3.29, 11.354], [1.618, 2.688, 5.485], [0.97, 7.788, 8.688], [1.355, 6.267, 8.95], [8.008, 4.142, 14.514], [4.386, 8.223, 7.412], [7.618, 4.819, 13.033], [6.209, 0.022, 7.331], [9.886, 1.242, 9.804], [0.701, 8.116, 7.153], [10.209, 9.089, 5.134], [10.44, 4.009, 9.55], [2.155, 3.194, 11.586], [6.171, 10.5, 5.701], [0.667, 1.459, 7.591], [5.574, 8.933, 15.63], [2.662, 3.518, 13.036], [3.948, 7.411, 9.842], [5.818, 1.536, 5.239], [7.659, 10.104, 5.125], [1.819, 3.884, 7.841], [4.148, 8.184, 5.789], [5.887, 1.155, 8.44], [1.2, 8.951, 5.849], [4.926, 4.071, 5.686], [9.696, 1.158, 8.181], [5.078, 9.391, 5.2], [8.629, 3.174, 11.15], [7.518, 4.296, 11.506], [1.77, 10.483, 5.861], [5.759, 2.565, 7.65], [4.321, 0.73, 19.917], [4.439, 2.474, 23.451], [0.439, 9.477, 21.862], [6.778, 4.212, 20.167], [3.768, 4.028, 16.265], [5.363, 9.465, 19.765], [7.105, 7.724, 22.348], [9.56, 0.734, 20.164], [4.442, 5.972, 23.45], [3.296, 0.724, 23.873], [4.026, 5.971, 18.226], [5.738, 7.722, 23.82], [6.587, 6.26, 18.053], [0.441, 5.976, 21.862], [5.689, 9.476, 21.864], [9.42, 6.813, 18.828], [0.486, 4.223, 23.817], [8.215, 2.474, 22.059], [8.217, 5.974, 22.057], [2.95, 4.16, 18.398], [6.866, 7.765, 20.204], [9.282, 9.466, 18.373], [4.289, 7.696, 20.017], [5.485, 5.934, 19.732], [1.684, 2.467, 18.188], [1.61, 0.684, 20.143], [8.545, 4.224, 23.87], [0.343, 5.788, 19.762], [5.686, 2.475, 21.864], [3.297, 7.725, 23.872], [7.967, 7.975, 16.288], [1.391, 7.726, 20.125], [0.436, 2.473, 21.86], [9.691, 2.473, 23.447], [3.295, 4.224, 23.875], [4.022, 9.374, 18.185], [5.737, 4.223, 23.82], [9.693, 9.473, 23.451], [6.874, 0.849, 20.24], [9.69, 5.973, 23.448], [0.489, 0.725, 23.819], [5.329, 2.739, 16.338], [1.854, 4.224, 22.346], [2.967, 9.475, 22.06], [2.907, 0.708, 18.372], [5.689, 5.973, 21.863], [8.415, 2.598, 14.362], [2.905, 7.723, 16.484], [1.716, 4.174, 20.195], [8.547, 0.726, 23.875], [4.441, 9.474, 23.449], [7.104, 0.724, 22.349], [6.735, 9.646, 18.294], [0.293, 9.606, 19.759], [7.814, 7.865, 18.319], [9.478, 2.058, 18.042], [2.964, 2.475, 22.062], [2.968, 5.973, 22.06], [5.559, 2.501, 19.737], [5.737, 0.726, 23.822], [1.854, 0.723, 22.345], [2.842, 7.643, 18.492], [5.59, 1.573, 14.783], [8.216, 9.474, 22.066], [1.856, 7.724, 22.346], [4.32, 4.16, 19.884], [8.547, 7.721, 23.874], [0.488, 7.725, 23.818], [7.103, 4.224, 22.346], [1.508, 5.741, 18.094], [8.152, 0.71, 18.657], [0.221, 2.437, 19.656], [3.168, 1.028, 13.768], [3.786, 9.263, 15.97], [0.991, 7.185, 14.181], [7.317, 1.187, 14.161], [5.124, 6.307, 15.737], [0.025, 9.011, 15.987], [1.493, 9.538, 18.161], [7.298, 8.158, 13.74], [9.714, 4.16, 19.789], [9.045, 8.386, 12.128], [3.179, 0.489, 16.292], [8.378, 4.376, 17.684], [6.683, 2.243, 17.91], [1.256, 4.872, 14.964], [2.318, 7.655, 11.964], [3.127, 8.959, 14.141], [4.215, 2.384, 18.092]]}, "structure_after_r2SCAN": {"cell_angstrom": [10.5, 10.5, 29.0], "elements": "Si O Si O O Si Si O Si O O O O Si O Si O O O O Si O Si O O Si Si Si O O O O Si O O Si O O O Si O O O Si O Si O O O O O O O Si Si O O O O O O O Si Si Si O Si O O Si O O O Hf O O O Hf Hf O Hf O O O O O O O O O O Hf O O O Hf O O O Hf O O O O O Hf O O O Hf O Hf O Hf Hf O Hf O O O O O Hf Hf O Hf Hf O O O Hf O Hf Hf O O Hf O O O Hf O Hf Hf Ba Ga O Ga Ba Ba O O O Ba O Ba O Ba O O O", "tags": "00001100011011111111101000011110101011010100110101001100111000000000110012211121221212212221111111212211222122122122121112221111221221122122211111111111111111111", "positions_angstrom": [[4.75, 7.036, 8.472], [2.42, 5.132, 5.726], [0.911, 1.338, 5.991], [9.968, 1.146, 5.222], [7.732, 0.726, 12.137], [7.919, 6.214, 9.004], [4.015, 5.354, 6.104], [6.361, 6.863, 8.682], [9.177, 10.267, 5.655], [9.215, 7.229, 9.111], [5.242, 0.952, 11.61], [8.077, 5.046, 7.825], [0.692, 2.712, 11.668], [3.998, 0.78, 10.604], [7.652, 5.448, 10.46], [2.175, 8.574, 13.458], [2.402, 4.377, 10.447], [8.544, 10.095, 14.833], [4.419, 0.857, 9.056], [1.574, 8.778, 9.73], [1.425, 4.648, 9.204], [4.184, 5.686, 7.713], [2.934, 8.356, 10.672], [8.884, 2.545, 7.937], [4.571, 6.675, 5.316], [6.017, 2.934, 6.079], [1.333, 4.062, 6.32], [6.703, 1.584, 11.252], [1.265, 9.886, 13.184], [7.321, 3.777, 15.492], [3.519, 9.797, 10.938], [9.097, 10.41, 7.295], [10.112, 2.713, 10.497], [2.568, 8.235, 5.335], [2.936, 1.884, 11.016], [8.727, 3.839, 6.964], [9.806, 4.662, 15.054], [6.948, 1.211, 9.654], [7.56, 3.459, 5.874], [7.784, 8.61, 14.943], [10.188, 4.301, 6.326], [6.364, 3.191, 11.482], [1.618, 2.688, 5.485], [0.97, 7.788, 8.688], [1.371, 6.267, 8.924], [8.592, 3.889, 14.392], [4.386, 8.223, 7.412], [7.945, 4.664, 13.046], [6.209, 0.022, 7.331], [9.952, 1.201, 9.791], [0.701, 8.116, 7.153], [10.209, 9.089, 5.134], [10.485, 4.0, 9.548], [2.243, 3.241, 11.633], [6.171, 10.5, 5.701], [0.667, 1.459, 7.591], [6.226, 8.683, 15.401], [2.738, 3.646, 13.063], [3.923, 7.398, 9.821], [5.818, 1.536, 5.239], [7.659, 10.104, 5.125], [1.819, 3.884, 7.841], [4.148, 8.184, 5.789], [5.887, 1.155, 8.44], [1.2, 8.951, 5.849], [4.926, 4.071, 5.686], [9.696, 1.158, 8.181], [5.078, 9.391, 5.2], [8.687, 3.078, 11.053], [7.646, 4.225, 11.522], [1.77, 10.483, 5.861], [5.759, 2.565, 7.65], [5.091, 0.39, 19.831], [5.219, 2.137, 23.329], [1.219, 9.14, 21.741], [7.551, 3.883, 20.028], [4.466, 3.672, 16.15], [6.123, 9.119, 19.654], [7.885, 7.387, 22.226], [10.318, 0.407, 20.071], [5.222, 5.636, 23.328], [4.076, 0.388, 23.751], [4.769, 5.643, 18.092], [6.518, 7.385, 23.699], [7.334, 5.928, 17.888], [1.221, 5.639, 21.741], [6.47, 9.139, 21.742], [10.142, 6.395, 18.638], [1.266, 3.887, 23.696], [8.995, 2.137, 21.938], [8.998, 5.637, 21.936], [3.687, 3.835, 18.297], [7.639, 7.423, 20.046], [10.012, 9.101, 18.331], [5.034, 7.354, 19.882], [6.249, 5.611, 19.604], [2.428, 2.126, 18.075], [2.374, 0.347, 20.036], [9.326, 3.887, 23.749], [1.083, 5.456, 19.628], [6.467, 2.138, 21.742], [4.077, 7.388, 23.75], [8.639, 7.827, 16.109], [2.145, 7.389, 19.967], [1.216, 2.136, 21.738], [10.471, 2.136, 23.325], [4.075, 3.888, 23.754], [4.764, 9.054, 18.086], [6.517, 3.886, 23.698], [10.474, 9.136, 23.329], [7.62, 0.514, 20.151], [10.47, 5.636, 23.326], [1.269, 0.388, 23.698], [6.001, 2.406, 16.288], [2.634, 3.887, 22.225], [3.747, 9.138, 21.939], [3.674, 0.375, 18.314], [6.47, 5.636, 21.741], [8.971, 2.364, 14.04], [3.737, 7.404, 16.29], [2.477, 3.866, 20.061], [9.328, 0.389, 23.753], [5.221, 9.137, 23.328], [7.884, 0.387, 22.227], [7.482, 9.322, 18.176], [1.065, 9.266, 19.65], [8.574, 7.521, 18.138], [10.262, 1.593, 17.849], [3.744, 2.138, 21.94], [3.748, 5.636, 21.939], [6.313, 2.184, 19.65], [6.517, 0.389, 23.7], [2.634, 0.386, 22.224], [3.608, 7.334, 18.328], [6.106, 1.342, 14.647], [8.996, 9.138, 21.945], [2.636, 7.387, 22.224], [5.082, 3.857, 19.778], [9.327, 7.384, 23.752], [1.268, 7.388, 23.697], [7.883, 3.887, 22.224], [2.243, 5.416, 17.939], [8.875, 0.358, 18.604], [0.981, 2.077, 19.532], [3.526, 1.235, 13.924], [4.444, 9.029, 15.737], [1.351, 7.6, 14.424], [7.778, 1.018, 13.983], [5.897, 6.002, 15.637], [0.524, 9.596, 15.931], [2.225, 9.244, 18.025], [7.94, 7.927, 13.509], [10.488, 3.79, 19.634], [9.465, 9.033, 12.032], [3.903, 0.238, 16.24], [9.102, 3.981, 17.584], [7.421, 1.875, 17.822], [1.813, 5.273, 15.128], [2.408, 7.699, 12.014], [3.635, 9.05, 13.995], [4.941, 2.079, 18.045]]}, "run_times": ["melt and quench of 2 cells with the learned potential PET-MAD, 64 runs (161 atoms): 2,061 to 5,702 s each on 4 vCPUs (AMD EPYC, Intel Xeon).", "r²SCAN relaxation, 128 runs (161 atoms): 118 to 1,322 s each on 16 vCPUs (AMD EPYC, Intel Xeon).", "HSE06 single point, 4 runs (161 atoms): 533 to 965 s each on 16 vCPUs (AMD EPYC, Intel Xeon)."]}